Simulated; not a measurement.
{"formula": "Cs2Li2SiO4", "space_group": "P-1", "property": "spin–orbit splittings at the band edges", "method": {"name": "r²SCAN with spin–orbit coupling", "program": "dft", "known_error": "In our tests on 11 semiconductors with no atom heavier than tellurium, r²SCAN's split-off energies were typically 5% under the measured ones (in Carrier and Wei, arXiv:cond-mat/0403409), while its gaps are usually too narrow, and its spin splittings have had only one test against measurement (Sakano et al., arXiv:1205.3005)."}, "notes": ["The bands, and so the gap, were made self-consistent with spin–orbit coupling, with no atom moved.", "The crystal has an inversion, which with time reversal keeps every level twofold, so no band's spins are split.", "Coordinates of k are in the reciprocal axes of the conventional cell.", "The remaining notes are on the crystal's structure and ground state.", "The gap in r²SCAN is typically 20 to 30% too narrow, by our tests."], "structure": {"cell": {"a": 5.551, "b": 5.749, "c": 9.307, "alpha": 84.06, "beta": 76.61, "gamma": 87.33}, "sites": [["Cs", "2i", 0.0173, 0.152, 0.2862], ["Cs", "2i", 0.2876, 0.7329, 0.0168], ["Li", "2i", 0.1979, 0.5891, 0.421], ["Li", "2i", 0.4346, 0.1866, 0.4396], ["Si", "2i", 0.359, 0.3164, 0.7024], ["O", "2i", 0.149, 0.3589, 0.5994], ["O", "2i", 0.237, 0.2057, 0.8694], ["O", "2i", 0.4241, 0.8595, 0.3896], ["O", "2i", 0.4952, 0.4422, 0.2939]], "relaxed_in": "r²SCAN", "starting_structure": "a calculated one from the Materials Project"}, "values": {"r²SCAN_gap_without_the_coupling_eV": 4.65, "r²SCAN_gap_with_the_coupling_eV": 4.66, "valence_top_at": "zone-boundary point k = (0, 0.5, 0.5)", "conduction_bottom_at": "Γ", "valence_spin_splitting_meV": 0, "valence_spin_splitting_coefficient_α_eV_Å": 0, "conduction_spin_splitting_meV": 0, "conduction_spin_splitting_coefficient_α_eV_Å": 0}, "ground_state": {"method": "r²SCAN", "program": "dft", "energy_above_hull_meV_per_atom": 0, "magnetic_order": "none"}, "notes_on_the_results": {"notes": ["Without the coupling, neither edge is a threefold level that lies clear of the other bands, so no split-off energy is given."]}, "run_times": {"this_property": ["r²SCAN+SOC single point with band energies (18 atoms, 36 k-points, with a search for the band edges over many further k-points): 12 s on 16 vCPUs (AMD EPYC)."]}}